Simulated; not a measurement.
{"material": "Pnma GeSe(100) on P6₃/m Si₃N₄(10-10)", "family": "junctions of semiconductors and insulators", "design": {"substrate": "Si3N4", "film": "GeSe", "fit": 1}, "method": "One abrupt interface between two stoichiometric slabs in vacuum, at 0 K, with the film strained to the substrate. Indices are on the axes of each space group's standard setting. Each crystal was relaxed beforehand in r²SCAN+rVV10 in VASP. The learned potential PET-MAD ranked its faces and endings, and with D3 chose the arrangement, and but for magnetic metals and some other magnets set the film's thinning and inner displacements and each slab's far face, which DFT holds as they are. r²SCAN+rVV10 in our DFT code (PAW, 480 eV, dipole correction) relaxed up to 6 Å on each side of the interface, and the same atoms of each slab alone, for up to three pairs of endings. The values are those of the pair with the highest work of separation less the cost of its two cuts, which is the potential's less what the bare slabs gain in DFT. Band edges are those of the unstrained bulk crystals in HSE06, plus any spin–orbit shift from r²SCAN in VASP, lined up by the atoms' potentials in each slab's middle, and followed to the interface along any field there.", "check_against_measurements": {"summary": "The valence offsets were compared with published measurements on 103 pairs, whatever face was measured, and the conduction offsets on 40, many of them derived from measured gaps. They were 0.91 and 0.93 eV off (root mean square). Half of the valence offsets were within 0.38 eV, but 19 missed by over 1 eV, and the worst by 3.9 eV. Sorted afterwards, those with a face that is said to be made neutral by a partly filled plane, or with a warning of a field, did no better than predicting no change, and those with a gap of over 6 eV were about 1.2 eV off. The work and the dipole are unchecked. About a fifth of the library was added after this comparison: most of its magnets, ordered alloys and semimetals, every crystal of over 24 atoms, and those with Pr, Nd or a noble gas.", "properties": {"valence offset": {"bar": "missed, with a mean error in a change of 0.92 eV, against a bar of 0.35 and 1.76 for predicting no change", "least_change_taken_as_resolved": "0.95 eV"}, "conduction offset": {"bar": "missed, with a mean error in a change of 0.70 eV, against a bar of 0.35 and 1.42 for predicting no change", "least_change_taken_as_resolved": "0.95 eV"}}}, "warnings": ["Nothing tests how far the two crystals would react in time, or whether this interface could be grown. Other faces, endings or oxygen contents can give very different values."], "caution": "Some of these results are doubtful; see the notes after them.", "substrate": {"formula": "Si3N4", "space_group": "P6_3/m", "lattice_lengths_A": [7.597, 7.597, 2.903], "face": "(10-10)", "cells_in_the_ending": 1, "outer_planes_before_relaxing": "Si, N₃ at 0.6 Å, Si at 1.1 Å, Si at 1.5 Å", "on_the_relaxed_bare_face": "each element's outermost atom lies at a depth of 0.0 Å for N and 0.1 Å for Si", "hse06_gap_eV": 5.79, "r2scan_rvv10_gap_without_spin_orbit_coupling_eV": 4.97, "spin_orbit_coupling_included": false, "bare_ionisation_energy_eV": 7.76, "bare_electron_affinity_eV": 1.97}, "film": {"formula": "GeSe", "space_group": "Pnma", "lattice_lengths_A": [10.904, 3.785, 4.571], "face": "(100)", "cells_in_the_ending": 1, "outer_planes_before_relaxing": "GeSe, GeSe at 2.6 Å", "on_the_relaxed_bare_face": "each element's outermost atom lies at a depth of 0.0 Å for Ge and 0.2 Å for Se", "note": "The lattice lengths are the unstrained crystal's, and the bare levels the strained film's.", "hse06_gap_eV": 1.33, "r2scan_rvv10_gap_without_spin_orbit_coupling_eV": 1.04, "spin_orbit_coupling_included": true, "bare_ionisation_energy_eV": 4.86, "bare_electron_affinity_eV": 3.53}, "fit": "4 cells of GeSe(100) on 3 of Si₃N₄(10-10), with [010] along [1-210], in 66.2 Å² and 206 atoms; the film is strained by +0.4% and −4.8% in the plane and +1.2% along its normal", "values": {"valence_offset_eV": 1.67, "conduction_offset_eV": -2.79, "work_of_separation_J_per_m2": 1.41, "shortest_distance_across_A": 1.94, "interface_dipole_eV": -1.23, "alignment": "straddling (type I), with the lower conduction edge in GeSe and the higher valence edge in GeSe"}, "standard_errors": {}, "definitions": {"valence_offset_eV": "The film's valence edge less the substrate's.", "conduction_offset_eV": "The film's conduction edge less the substrate's.", "work_of_separation_J_per_m2": "The energy to part the interface into two relaxed slabs, with the film still strained.", "shortest_distance_across_A": "The shortest distance between an atom of the substrate and one of the film.", "interface_dipole_eV": "How far joining raises the film's levels against the substrate's, from where a common vacuum level puts them."}, "search": ["the learned potential PET-MAD, with D3's dispersion, relaxed 32 placings, and has a work of separation of 1.38 J/m² for this one", "Si₃N₄ ends, before relaxing and in one cell of its face, in Si, N₃ at 0.6 Å, Si at 1.1 Å, Si at 1.5 Å", "GeSe ends, before relaxing and in one cell of its face, in GeSe, GeSe at 2.6 Å"], "other_endings": [], "bonding": "shortest distance across 1.94 Å (Ge–N, the film's atom first); contacts within 1.17 times their covalent radii and 0.7 Å of both atoms' shortest: Ge–N 4.5 per nm² at 1.94–2.01 Å, Se–Si 1.5 per nm² at 2.35 Å, Ge–Si 3.0 per nm² at 2.49–2.54 Å", "structure": {"cell_A": [[0.0, 7.597, 0.0], [-8.708, 0.0, 0.0], [0.0, 0.0, 60.48]], "symbols": "Si N N N Si Si N N Si Si N N N Si Si N N N Si Si N N Si Si N N N Si Si N N N Si Si N N Si Si N N N Si Si N N N Si Si N N Si Si N N N Si Si N N N Si Si N N Si Si N N N Si Si N N N Si Si N N Si Si N N N Si Si N N N Si Si N N Si Si N N N Si Si N N N Si Si N N Si Si N N N Si Si N N N Si Si N N Si Si N N N Si Ge Se Se Ge Ge Se Se Ge Ge Se Se Ge Ge Se Se Ge Ge Se Se Ge Ge Se Se Ge Ge Se Se Ge Ge Se Se Ge Ge Se Se Ge Ge Se Se Ge Ge Se Se Ge Ge Se Se Ge Ge Se Se Ge Ge Se Se Ge Ge Se Se Ge Ge Se Se Ge Ge Se Se Ge Ge Se Se Ge Ge Se Se Ge Ge Se Se Ge", "substrate_atoms": 126, "positions_from_the_learned_potential_A": [[-5.08, 7.37, 7.81], [-3.63, 3.79, 7.64], [-3.63, 6.57, 7.75], [-5.08, 1.39, 7.94], [-3.63, 2.33, 8.34], [-3.63, 5.01, 8.71], [-5.08, 5.27, 9.66], [-3.63, 2.35, 10.1], [-5.08, 2.41, 11.04], [-5.08, 5.4, 11.4], [-3.63, 6.23, 11.84], [-5.08, 1.01, 12.06], [-5.08, 3.8, 12.06], [-3.63, 0.22, 12.55], [-5.08, 3.58, 13.79], [-3.63, 7.6, 14.27], [-3.63, 2.78, 14.29], [-5.08, 5.17, 14.49], [-3.63, 6.0, 14.94], [-3.63, 1.38, 15.31], [-5.08, 1.41, 16.26], [-3.63, 6.19, 16.66], [-5.08, 6.22, 17.61], [-5.08, 1.59, 17.98], [-3.63, 2.43, 18.43], [-5.08, 4.82, 18.63], [-5.08, 0.0, 18.65], [-3.63, 4.01, 19.13], [-5.08, 7.38, 20.37], [-3.63, 3.8, 20.84], [-3.63, 6.58, 20.87], [-5.08, 1.37, 21.07], [-3.63, 2.2, 21.5], [-3.63, 5.18, 21.88], [-5.07, 5.21, 22.85], [-3.63, 2.37, 23.22], [-5.09, 2.43, 24.15], [-5.05, 5.31, 24.58], [-3.63, 6.22, 25.07], [-5.11, 0.93, 25.04], [-5.04, 3.74, 25.24], [-3.62, 0.27, 25.61], [-2.18, 7.37, 7.81], [-0.72, 3.79, 7.64], [-0.73, 6.57, 7.75], [-2.18, 1.39, 7.94], [-0.73, 2.33, 8.34], [-0.73, 5.01, 8.71], [-2.18, 5.27, 9.66], [-0.73, 2.35, 10.1], [-2.18, 2.41, 11.04], [-2.18, 5.4, 11.4], [-0.73, 6.23, 11.84], [-2.18, 1.01, 12.06], [-2.18, 3.8, 12.06], [-0.73, 0.22, 12.55], [-2.18, 3.58, 13.79], [-0.73, 7.6, 14.27], [-0.73, 2.78, 14.29], [-2.18, 5.17, 14.49], [-0.73, 6.0, 14.94], [-0.73, 1.38, 15.31], [-2.18, 1.41, 16.26], [-0.73, 6.19, 16.66], [-2.18, 6.22, 17.61], [-2.18, 1.59, 17.98], [-0.73, 2.43, 18.43], [-2.18, 4.82, 18.63], [-2.18, 0.0, 18.65], [-0.73, 4.01, 19.13], [-2.18, 7.38, 20.37], [-0.73, 3.8, 20.85], [-0.72, 6.58, 20.87], [-2.18, 1.37, 21.05], [-0.72, 2.2, 21.5], [-0.73, 5.18, 21.89], [-2.18, 5.24, 22.83], [-0.7, 2.32, 23.22], [-2.16, 2.43, 24.14], [-2.2, 5.32, 24.56], [-0.73, 6.11, 25.06], [-2.13, 0.95, 25.1], [-2.14, 3.76, 25.18], [-0.74, 0.12, 25.63], [-7.98, 7.37, 7.81], [-6.53, 3.79, 7.64], [-6.53, 6.57, 7.75], [-7.98, 1.39, 7.94], [-6.53, 2.33, 8.34], [-6.53, 5.01, 8.71], [-7.98, 5.27, 9.66], [-6.53, 2.35, 10.1], [-7.98, 2.41, 11.04], [-7.98, 5.4, 11.4], [-6.53, 6.23, 11.84], [-7.98, 1.01, 12.06], [-7.98, 3.8, 12.06], [-6.53, 0.22, 12.55], [-7.98, 3.58, 13.79], [-6.53, 7.6, 14.27], [-6.53, 2.78, 14.29], [-7.98, 5.17, 14.49], [-6.53, 6.0, 14.94], [-6.53, 1.38, 15.31], [-7.98, 1.41, 16.26], [-6.53, 6.19, 16.66], [-7.98, 6.22, 17.61], [-7.98, 1.59, 17.98], [-6.53, 2.43, 18.43], [-7.98, 4.82, 18.63], [-7.98, 0.0, 18.65], [-6.53, 4.01, 19.13], [-7.98, 7.38, 20.37], [-6.53, 3.8, 20.85], [-6.53, 6.58, 20.88], [-7.98, 1.37, 21.05], [-6.54, 2.21, 21.51], [-6.53, 5.18, 21.9], [-7.98, 5.21, 22.85], [-6.55, 2.39, 23.23], [-7.98, 2.38, 24.2], [-7.99, 5.25, 24.58], [-6.54, 6.09, 25.03], [-7.96, 0.9, 25.21], [-8.06, 3.69, 25.28], [-6.49, 0.1, 25.61], [-3.26, 1.42, 52.84], [-1.54, 7.12, 52.68], [-3.71, 1.43, 50.35], [-5.43, 7.12, 50.19], [-2.06, 1.44, 47.29], [-3.76, 7.13, 47.04], [-5.93, 1.43, 44.77], [-4.24, 7.14, 44.52], [-3.29, 1.42, 41.77], [-1.59, 7.12, 41.52], [-3.77, 1.43, 39.25], [-5.46, 7.12, 39.0], [-2.06, 1.44, 36.25], [-3.76, 7.13, 36.01], [-5.93, 1.43, 33.73], [-4.24, 7.14, 33.48], [-3.03, 1.63, 30.99], [-1.56, 7.19, 30.28], [-3.74, 1.17, 27.76], [-5.73, 7.19, 27.98], [-7.62, 1.42, 52.84], [-5.9, 7.12, 52.68], [-8.07, 1.43, 50.35], [-1.07, 7.12, 50.19], [-6.42, 1.44, 47.29], [-8.11, 7.13, 47.04], [-1.58, 1.43, 44.77], [-8.59, 7.14, 44.52], [-7.64, 1.42, 41.77], [-5.95, 7.12, 41.52], [-8.13, 1.43, 39.25], [-1.11, 7.12, 39.0], [-6.42, 1.44, 36.25], [-8.11, 7.13, 36.01], [-1.58, 1.43, 33.73], [-8.59, 7.14, 33.48], [-7.47, 1.6, 30.87], [-5.81, 7.25, 30.45], [-7.78, 1.67, 28.4], [-0.55, 7.44, 28.08], [-3.26, 5.22, 52.84], [-1.54, 3.32, 52.68], [-3.71, 5.22, 50.35], [-5.43, 3.33, 50.19], [-2.06, 5.24, 47.29], [-3.76, 3.33, 47.04], [-5.93, 5.23, 44.77], [-4.24, 3.34, 44.52], [-3.29, 5.22, 41.77], [-1.59, 3.33, 41.52], [-3.77, 5.22, 39.25], [-5.46, 3.32, 39.0], [-2.06, 5.24, 36.25], [-3.76, 3.33, 36.01], [-5.93, 5.23, 33.73], [-4.24, 3.34, 33.48], [-3.34, 5.19, 30.49], [-1.63, 3.39, 30.2], [-3.88, 5.34, 28.01], [-5.39, 3.43, 27.13], [-7.62, 5.22, 52.84], [-5.9, 3.32, 52.68], [-8.07, 5.22, 50.35], [-1.07, 3.33, 50.19], [-6.42, 5.24, 47.29], [-8.11, 3.33, 47.04], [-1.58, 5.23, 44.77], [-8.59, 3.34, 44.52], [-7.64, 5.22, 41.77], [-5.95, 3.33, 41.52], [-8.13, 5.22, 39.25], [-1.11, 3.32, 39.0], [-6.42, 5.24, 36.25], [-8.11, 3.33, 36.01], [-1.58, 5.23, 33.73], [-8.59, 3.34, 33.48], [-7.46, 5.25, 30.75], [-5.77, 3.4, 30.53], [-7.86, 5.44, 28.19], [-0.83, 3.57, 26.66]], "relaxed_positions_A": [[-5.08, 7.37, 7.81], [-3.63, 3.79, 7.64], [-3.63, 6.57, 7.75], [-5.08, 1.39, 7.94], [-3.63, 2.33, 8.34], [-3.63, 5.01, 8.71], [-5.08, 5.27, 9.66], [-3.63, 2.35, 10.1], [-5.08, 2.41, 11.04], [-5.08, 5.4, 11.4], [-3.63, 6.23, 11.84], [-5.08, 1.01, 12.06], [-5.08, 3.8, 12.06], [-3.63, 0.22, 12.55], [-5.08, 3.58, 13.79], [-3.63, 7.6, 14.27], [-3.63, 2.78, 14.29], [-5.08, 5.17, 14.49], [-3.63, 6.0, 14.94], [-3.63, 1.38, 15.31], [-5.08, 1.41, 16.26], [-3.63, 6.19, 16.66], [-5.08, 6.22, 17.61], [-5.08, 1.59, 17.98], [-3.63, 2.43, 18.43], [-5.08, 4.82, 18.63], [-5.08, 0.0, 18.65], [-3.63, 4.01, 19.13], [-5.08, 7.38, 20.37], [-3.63, 3.81, 20.84], [-3.63, 6.58, 20.86], [-5.08, 1.38, 21.06], [-3.63, 2.21, 21.5], [-3.63, 5.18, 21.89], [-5.07, 5.2, 22.86], [-3.62, 2.38, 23.22], [-5.08, 2.43, 24.15], [-5.06, 5.31, 24.59], [-3.63, 6.22, 25.07], [-5.11, 0.93, 25.03], [-5.04, 3.73, 25.25], [-3.62, 0.27, 25.61], [-2.18, 7.37, 7.81], [-0.72, 3.79, 7.64], [-0.73, 6.57, 7.75], [-2.18, 1.39, 7.94], [-0.73, 2.33, 8.34], [-0.73, 5.01, 8.71], [-2.18, 5.27, 9.66], [-0.73, 2.35, 10.1], [-2.18, 2.41, 11.04], [-2.18, 5.4, 11.4], [-0.73, 6.23, 11.84], [-2.18, 1.01, 12.06], [-2.18, 3.8, 12.06], [-0.73, 0.22, 12.55], [-2.18, 3.58, 13.79], [-0.73, 7.6, 14.27], [-0.73, 2.78, 14.29], [-2.18, 5.17, 14.49], [-0.73, 6.0, 14.94], [-0.73, 1.38, 15.31], [-2.18, 1.41, 16.26], [-0.73, 6.19, 16.66], [-2.18, 6.22, 17.61], [-2.18, 1.59, 17.98], [-0.73, 2.43, 18.43], [-2.18, 4.82, 18.63], [-2.18, 0.0, 18.65], [-0.73, 4.01, 19.13], [-2.18, 7.38, 20.37], [-0.73, 3.8, 20.85], [-0.72, 6.58, 20.87], [-2.18, 1.38, 21.05], [-0.72, 2.2, 21.5], [-0.73, 5.18, 21.9], [-2.18, 5.24, 22.84], [-0.7, 2.31, 23.22], [-2.16, 2.43, 24.15], [-2.2, 5.32, 24.58], [-0.72, 6.11, 25.08], [-2.13, 0.95, 25.11], [-2.14, 3.76, 25.2], [-0.74, 0.12, 25.67], [-7.98, 7.37, 7.81], [-6.53, 3.79, 7.64], [-6.53, 6.57, 7.75], [-7.98, 1.39, 7.94], [-6.53, 2.33, 8.34], [-6.53, 5.01, 8.71], [-7.98, 5.27, 9.66], [-6.53, 2.35, 10.1], [-7.98, 2.41, 11.04], [-7.98, 5.4, 11.4], [-6.53, 6.23, 11.84], [-7.98, 1.01, 12.06], [-7.98, 3.8, 12.06], [-6.53, 0.22, 12.55], [-7.98, 3.58, 13.79], [-6.53, 7.6, 14.27], [-6.53, 2.78, 14.29], [-7.98, 5.17, 14.49], [-6.53, 6.0, 14.94], [-6.53, 1.38, 15.31], [-7.98, 1.41, 16.26], [-6.53, 6.19, 16.66], [-7.98, 6.22, 17.61], [-7.98, 1.59, 17.98], [-6.53, 2.43, 18.43], [-7.98, 4.82, 18.63], [-7.98, 0.0, 18.65], [-6.53, 4.01, 19.13], [-7.98, 7.38, 20.37], [-6.53, 3.81, 20.85], [-6.53, 6.58, 20.88], [-7.98, 1.38, 21.04], [-6.54, 2.21, 21.51], [-6.53, 5.18, 21.9], [-7.99, 5.2, 22.85], [-6.55, 2.39, 23.24], [-7.98, 2.37, 24.22], [-7.99, 5.25, 24.59], [-6.54, 6.09, 25.04], [-7.96, 0.9, 25.24], [-8.07, 3.69, 25.28], [-6.48, 0.1, 25.62], [-3.24, 1.46, 52.82], [-1.52, 7.16, 52.65], [-3.69, 1.47, 50.33], [-5.41, 7.17, 50.16], [-2.04, 1.48, 47.26], [-3.74, 7.17, 47.02], [-5.91, 1.48, 44.74], [-4.22, 7.18, 44.49], [-3.26, 1.46, 41.74], [-1.57, 7.17, 41.49], [-3.75, 1.47, 39.22], [-5.44, 7.16, 38.97], [-2.04, 1.48, 36.22], [-3.74, 7.17, 35.98], [-5.91, 1.48, 33.7], [-4.22, 7.18, 33.45], [-2.98, 1.64, 31.19], [-1.63, 7.18, 30.32], [-3.72, 1.19, 27.77], [-5.69, 7.21, 27.99], [-7.6, 1.46, 52.82], [-5.88, 7.16, 52.65], [-8.05, 1.47, 50.33], [-1.05, 7.17, 50.16], [-6.4, 1.48, 47.26], [-8.09, 7.17, 47.02], [-1.56, 1.48, 44.74], [-8.57, 7.18, 44.49], [-7.62, 1.46, 41.74], [-5.93, 7.17, 41.49], [-8.1, 1.47, 39.22], [-1.09, 7.16, 38.97], [-6.4, 1.48, 36.22], [-8.09, 7.17, 35.98], [-1.56, 1.48, 33.7], [-8.57, 7.18, 33.45], [-7.47, 1.58, 30.91], [-5.82, 7.24, 30.45], [-7.8, 1.68, 28.45], [-0.58, 7.46, 28.14], [-3.24, 5.26, 52.82], [-1.52, 3.36, 52.65], [-3.69, 5.27, 50.33], [-5.41, 3.37, 50.16], [-2.04, 5.28, 47.26], [-3.74, 3.37, 47.02], [-5.91, 5.27, 44.74], [-4.22, 3.38, 44.49], [-3.26, 5.26, 41.74], [-1.57, 3.37, 41.49], [-3.75, 5.27, 39.22], [-5.44, 3.36, 38.97], [-2.04, 5.28, 36.22], [-3.74, 3.37, 35.98], [-5.91, 5.27, 33.7], [-4.22, 3.38, 33.45], [-3.41, 5.16, 30.54], [-1.66, 3.39, 30.23], [-3.9, 5.33, 28.05], [-5.38, 3.39, 27.13], [-7.6, 5.26, 52.82], [-5.88, 3.36, 52.65], [-8.05, 5.27, 50.33], [-1.05, 3.37, 50.16], [-6.4, 5.28, 47.26], [-8.09, 3.37, 47.02], [-1.56, 5.27, 44.74], [-8.57, 3.38, 44.49], [-7.62, 5.26, 41.74], [-5.93, 3.37, 41.49], [-8.1, 5.27, 39.22], [-1.09, 3.36, 38.97], [-6.4, 5.28, 36.22], [-8.09, 3.37, 35.98], [-1.56, 5.27, 33.7], [-8.57, 3.38, 33.45], [-7.47, 5.23, 30.76], [-5.75, 3.4, 30.6], [-7.9, 5.44, 28.21], [-0.81, 3.56, 26.66]], "largest_force_eV_per_A": 0.027}, "notes_on_the_results": {"warnings": ["Alone, the slab of Si₃N₄ has states deep in its gap, as a face that isn't fully reconstructed does. Its bare levels, the dipole and the work may therefore be far from a real surface's, and so may the line-up where the crystals hardly bond.", "The joined cell has rearranged, moving an atom of Ge in GeSe by 1.3 Å, and another search could end elsewhere.", "The calculated cell of GeSe differs in shape from its measured one by over 5%, so the fit and the strains may not be the real crystal's."]}, "run_times": ["structure search with the learned potential PET-MAD and D3 (206 atoms): 692 s on 16 vCPUs (AMD EPYC).", "r²SCAN+rVV10 potentials and edges of a bulk crystal in our DFT code, 2 runs (8 to 14 atoms): 7 s each on 16 vCPUs (AMD EPYC).", "HSE06 band edges of a bulk crystal in our DFT code, 2 runs (8 to 14 atoms): 10 to 12 s each on 16 vCPUs (AMD EPYC).", "r²SCAN+rVV10 relaxation of a slab in our DFT code, 3 runs (80 to 206 atoms): 62 to 368 s each on 16 vCPUs (AMD EPYC).", "r²SCAN+rVV10 single point of a slab in our DFT code (206 atoms): 453 s on 60 vCPUs (Intel Xeon).", "r²SCAN+rVV10 single point of a slab in our DFT code, 2 runs (80 to 126 atoms): 55 to 97 s each on 16 vCPUs (AMD EPYC)."]}